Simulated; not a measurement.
{"formula": "C4H3N2O3PZn", "space_group": "P2_1/c", "property": "relaxed structure and formation energy", "method": {"name": "r²SCAN+rVV10", "program": "dft", "known_error": "On molecular and organic crystals with hydrogen in our tests, none with a Hubbard U, it put 14 formation energies 0.1 eV per atom below their measured enthalpies, and made volumes 5% too small, on average. Its competing phases and elements may have used any of our builds. Put on one zero, their energies agreed within 0.13 meV per atom in nine of ten, but about one magnetic run in fifty ended in another state."}, "notes": ["The hull is built from a list of measured and predicted phases of these elements, in the same method. Most of those were relaxed by a learned potential and then loosely by DFT, which in a few left the potential's cell as it was.", "The formation energy leaves out zero-point energy, which matters with so much hydrogen.", "An organic compound can lie far above the hull and still keep, since its bonds change only over high barriers.", "The groups are judged by their atoms' distances, and leave out bonds to metals.", "A label such as C1 counts that element's sites, in the structure's order.", "Our list of phases has no other structure of this formula, so none was compared.", "The gap in r²SCAN+rVV10 is typically 20 to 30% too narrow, by our tests."], "caution": "Some of these results are doubtful; see the notes after them.", "structure": {"cell": {"a": 7.475, "b": 7.71, "c": 11.61, "beta": 118.67}, "sites": [["Zn", "4e", 0.0365, 0.2264, 0.399], ["C", "4e", 0.3134, 0.7251, 0.375], ["C", "4e", 0.3756, 0.0985, 0.1541], ["C", "4e", 0.4258, 0.5948, 0.2436], ["C", "4e", 0.4872, 0.2238, 0.0219], ["P", "4e", 0.0991, 0.6831, 0.8881], ["O", "4e", 0.0755, 0.1865, 0.7519], ["O", "4e", 0.0707, 0.6999, 0.4836], ["O", "4e", 0.1683, 0.5017, 0.9436], ["N", "4e", 0.2731, 0.664, 0.2572], ["N", "4e", 0.3325, 0.1667, 0.0379], ["H", "4e", 0.2476, 0.0529, 0.165], ["H", "4e", 0.3859, 0.5404, 0.148], ["H", "4e", 0.4486, 0.2253, 0.4258]], "relaxed_in": "r²SCAN+rVV10", "before_relaxation": {"source": "a measured one from the Crystallography Open Database", "space_group": "P2_1/c", "cell": {"a": 7.564, "b": 8.024, "c": 11.558, "beta": 118.15}, "sites": [["Zn", "4e", 0.0391, 0.2134, 0.395], ["C", "4e", 0.3135, 0.7261, 0.3806], ["C", "4e", 0.379, 0.1009, 0.1471], ["C", "4e", 0.4263, 0.5885, 0.2533], ["C", "4e", 0.49, 0.234, 0.0195], ["P", "4e", 0.1001, 0.6821, 0.891], ["O", "4e", 0.0701, 0.1923, 0.748], ["O", "4e", 0.0707, 0.7128, 0.4896], ["O", "4e", 0.1666, 0.5061, 0.9403], ["N", "4e", 0.2724, 0.656, 0.2644], ["N", "4e", 0.3355, 0.1775, 0.0335], ["H", "4e", 0.2758, 0.0553, 0.159], ["H", "4e", 0.401, 0.532, 0.1768], ["H", "4e", 0.4653, 0.2194, 0.4396]]}}, "values": {"formation_energy_eV_per_atom": -0.689, "energy_above_hull_meV_per_atom": 222, "cohesive_energy_eV_per_atom": 5.06, "band_gap_eV": 2.86, "gap_is_direct": false, "least_direct_gap_eV": 2.87, "density_g_per_cm3": 2.53, "volume_Å3_per_atom": 10.48, "magnetic_order": "none", "covalent_groups_of_non_metals_per_formula_unit": {"C4H3N2O3P": 1}, "dimensions_of_bonding": 3, "is_polar": false, "nearest_neighbours_Å": {"C–H": 1.08, "C–N": 1.33, "P–O": 1.52, "Zn–O": 1.96}, "neighbours": {"Zn": "3 O (1 at 1.96, 1 at 1.97 and 1 at 1.98 Å) and 2 N at 2.18 and 2.20 Å", "C1": "1 N at 1.34 Å, 1 C at 1.39 Å (N–C–C 120°) and 1 P at 1.82 Å", "C2, C3 and C4": "1 H at 1.08 to 1.09 Å, 1 N at 1.33 to 1.34 Å and 1 C at 1.39 Å (N–C–C 121 to 122°)", "P": "3 O at 1.52 Å and 1 C at 1.82 Å", "O1, O2 and O3": "1 P at 1.52 Å and 1 Zn at 1.96 to 1.98 Å (P–O–Zn 121 to 133°)", "N1 and N2": "2 C at 1.33 to 1.34 Å (118° apart) and 1 Zn at 2.18 to 2.20 Å", "H1, H2 and H3": "1 C at 1.08 to 1.09 Å"}, "lowest_mixture_of_other_formulas": [{"formula": "C", "share_of_atoms": 0.286}, {"formula": "NH4ZnPO4", "space_group": "P6_3", "share_of_atoms": 0.251, "formation_energy_eV_per_atom": -1.46}, {"formula": "NH4Zn4(NH3)(PO4)3", "space_group": "P-1", "share_of_atoms": 0.174, "formation_energy_eV_per_atom": -1.649, "structure_is_from": "the Materials Project"}, {"formula": "NH4Zn(NH3)PO4", "space_group": "P2_1/c", "share_of_atoms": 0.171, "formation_energy_eV_per_atom": -1.19}, {"formula": "Zn4P6ON12", "space_group": "I-43m", "share_of_atoms": 0.071, "formation_energy_eV_per_atom": -0.74, "structure_is_from": "the Materials Project"}, {"formula": "N2", "space_group": "P4_2/mnm", "share_of_atoms": 0.048, "formation_energy_eV_per_atom": -0.047, "structure_is_from": "the Materials Project"}], "energy_above_that_mixture_meV_per_atom": 222}, "measured": ["Measured at an unlisted temperature: a = 7.564 Å, b = 8.024 Å, c = 11.558 Å and β = 118.15° (Ma et al., Dalton Transactions, 2011; COD 7017607). The relaxed volume is 5.1% smaller. In the measured cell, the relaxed fractional coordinates put every atom but H within 0.13 Å of its measured place, and every H within 0.31 Å. A measured place of H is often rough, above all where it was found with X-rays, which hardly see H and put it too near the atom that it is bonded to.", "Measured: volume 11.05 Å³/atom (293 K, diffraction)."], "notes_on_the_results": {"notes": ["DFT reaches this structure both by itself and after a learned potential has taken the relaxation's first steps. No distortion of lower symmetry was looked for, except any that an order of spins or orbitals brings, so the crystal may be unstable against one.", "Its volume ends 5% smaller than in the measured structure from which it began.", "Through its 3 O and 2 N, Zn shares corners with 3 P. Through its 3 O, P shares corners with 3 Zn. That count leaves out C.", "The formation energy is relative to hcp Zn, graphite, black P (measured enthalpies usually start from red P or else from white P, which lies higher), O₂ molecules, N₂ molecules and H₂ molecules.", "The relaxed crystal is itself among the listed phases, and the Materials Project or the COD lists a sample in its space group.", "No moments survive from a start with parallel spins.", "The band gap is indirect, from Γ to a point near k = (0.03, 0, −0.43). At their nearest, the two edges' k-points lie 0.26 Å⁻¹ apart. The least direct gap lies at a point near k = (0.09, 0.11, −0.22). Here k is in the reciprocal axes of the conventional cell."]}, "run_times": {"relaxation_and_ground_state": ["The learned potential PET-MAD, first guess at the structure, which DFT may not use (56 atoms): 28 s on 4 vCPUs (AMD EPYC).", "r²SCAN+rVV10 single point, 3 runs (56 atoms): from 14 s (18 k-points, spin-polarised) to 16 s (60 k-points) on 16 vCPUs (AMD EPYC), summing to 44 s.", "r²SCAN+rVV10 relaxation, 2 runs (56 atoms): 20 s (12 k-points, 8 steps) and 23 s (18 k-points, 9 steps) on 16 vCPUs (AMD EPYC).", "r²SCAN+rVV10 single point with band energies, 4 runs (56 atoms, 18 k-points): from 12 s (bands at 15 k-points) to 26 s (bands at 68 k-points) on 16 vCPUs (AMD EPYC), summing to 74 s.", "Together these used 45 vCPU-minutes."]}}